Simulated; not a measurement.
{"formula": "Na2LiVBr6", "space_group": "R3", "property": "magnetic ground state among collinear orders", "method": {"name": "r²SCAN+U+rVV10 (U = 1 eV on V)", "program": "dft", "known_error": "On oxides and halides with a U in our tests, it told rightly whether a magnet has a net moment or is an antiferromagnet in 158 of 184, missed measured ordered moments by 0.3 μB on average, and gave an order to 10 of 11 that really have none. Its competing phases and elements may have used any of our builds. Put on one zero, their energies agreed within 0.13 meV per atom in nine of ten, but about one magnetic run in fifty ended in another state."}, "notes": ["The moments are spins alone, and a site's is that within a sphere whose radius is about 0.4 of its atom's shortest bond.", "In our tests on five chlorides and bromides, the gap in r²SCAN with a U was up to 1.5 eV too narrow."], "caution": "Some of these results are doubtful; see the notes after them.", "structure": {"cell": {"a": 7.023, "c": 18.125}, "sites": [["Na", "3a", 0, 0, 0], ["Na", "3a", 0, 0, 0.491], ["Li", "3a", 0, 0, 0.2061], ["V", "3a", 0, 0, 0.6954], ["Br", "9b", 0.0118, 0.3925, 0.4406], ["Br", "9b", 0.058, 0.705, 0.278]], "relaxed_in": "r²SCAN+U+rVV10 (U = 1 eV on V)", "starting_structure": "a calculated one from the Alexandria database"}, "values": {"magnetic_order": "ferromagnetic", "kind_of_order_is_decided_in_this_method": true, "net_moment_μB_per_formula_unit": 2.0, "magnetisation_T": 0.09, "site_moments_μB": {"V": 1.86}, "list_of_orders": [{"order": "parallel spins", "energy_meV_per_magnetic_atom": 0}, {"order": "spins opposed in 2/3 of the V–V pairs at 7.02 Å and 1/3 at 7.28 Å", "energy_meV_per_magnetic_atom": 0.7}, {"order": "spins opposed in 2/3 of the V–V pairs at 7.02 Å and 2/3 at 7.28 Å", "energy_meV_per_magnetic_atom": 1.1}, {"order": "spins opposed in 1/3 of the V–V pairs at 7.02 Å and 5/6 at 7.28 Å", "energy_meV_per_magnetic_atom": 1.2}]}, "ground_state": {"method": "r²SCAN+U+rVV10", "program": "dft", "energy_above_hull_meV_per_atom": 41}, "notes_on_the_results": {"notes": ["By their coarse meshes of k-points, the list's energies can be several meV off.", "Started from a learned potential's guess instead, DFT relaxes the crystal into another form, with space group R3 and 27.30 Å³ per atom, which is 11 meV per atom lower, and which the energy above the hull doesn't count. That form is ferromagnetic, with moments of up to 1.86 μB within atomic spheres.", "The spins lie 7.0 Å or more apart and hardly couple, so they would be paramagnetic at all but the lowest temperatures.", "This is the lowest state found from six collinear starts. The list's distances and energies, per V, are from rougher runs with fewer k-points, on the structure relaxed from parallel spins. With the full k-points, and relaxed only where that promised a gain, the best other state lies 0.7 meV per V higher. The list leaves out further states, from +1.2 up.", "The electrons with a U may settle in several states, and this is the lowest that a search found in this cell."]}}